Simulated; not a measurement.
{"material": "amorphous TeO₂", "defect": "interstitial Ag", "method": "These results are calculated by density functional theory, in the hybrid HSE06 unless a key names another functional. The film is modelled by 6 periodic cells, with no surface, which were chosen from 8 for a low energy and a wide gap. First the learned potential PET-MAD-S 1.6 quenched them from the melt at about 50 K/ps, with springs to keep hot anions from pairing. r²SCAN then aged each by keeping whichever of over 100 local disturbances lowered it, and r²SCAN+rVV10 relaxed it to zero stress. Plain r²SCAN then relaxed its atoms once more. Each site is a random hollow of a cell. The film only relaxes about the defect, and isn't melted or annealed with it, so an impurity that was there during growth may be bonded otherwise. The search can move the defect by a bond or more, and to another place at each charge. Our plane-wave PAW DFT code relaxed each charge at fixed volume and spin, first in r²SCAN (500 eV) from distorted starts and from the neighbouring charges' structures, and then in HSE06 (450 eV) from the best of those, at Γ. Spin–orbit coupling and zero-point motion are left out. Charged cells have Kumagai and Oba's correction, and vertical levels that of Gake et al., both in our own code, with the film's dielectric constants from perturbation theory in r²SCAN, at Γ in one to three of its cells.", "known_error": "In our tests, mostly on vacancies, H and main-group guests in oxides and nitrides, a site's thermodynamic level in HSE06 moved by 0.05 eV in VASP at the same structures (root mean square), by 0.2 in a cell four times as large, and by 0.2 with 60% more starts, which moved a mean of six sites by 0.1. Most hardly moved, and a few by 1 eV or more. Those starts moved HSE06's vertical levels by 0.4 eV, and formation energies in both HSE06 and r²SCAN by 0.2, apart from two sites in Si₃N₄. Where we compared them, HSE06's gaps of such cells lay from about 1.5 eV under measured ones (SiO₂ and AlN) to about 1 over (Nb₂O₅), so whether a level near an edge is in a real film's gap isn't settled.", "check_against_measurements": "In HSE06, eleven vertical levels in amorphous oxides were 0.9 eV from measured absorption, photoemission and detrapping energies (root mean square), which misses our bar of 0.6, though an absorption also has the attraction that these leave out. The error in a change was 1.2 eV, against 2.1 for predicting none. HSE06's thermodynamic levels in two silicate glasses failed against redox potentials in melts: under 80% of pairs were in order, and changes were worse than predicting none. A melt compensates each charge and these cells don't, and the errors follow the defect's charge, by about 1 eV for each unit.", "definitions": "A level is the Fermi level at which two relaxed charges are equal in energy, whatever barrier lies between them. A vertical level keeps the atoms of its first charge, and has no attraction between electron and hole. Each method's edges are its own highest filled and lowest empty levels of the same cell with nothing added. They can be tail states, and they and the film's own traps can lie on the miscoordinated atoms that a fast quench leaves. U is the level at which a charge gains an electron less that at which it loses one. It is given only at sites where every carrier is on or beside the defect, and the spin on the Ag changes in both steps with no bond between anions made or broken, so its mean needn't be the difference of the mean levels. A carrier counts as spread if under about half of it lies in a sphere of 15 atoms' volume. So small a cell can't hold a shallow, hydrogen-like state. A state with no unpaired electron is spin-restricted. Each method has its own state of each charge, which is the lowest that it found, except that one with a spread carrier has to be 0.7 eV lower to count, and one with a carrier trapped elsewhere 0.5 eV. Charges that weren't tried can be lower, as the film itself can trap further carriers. A bond is any contact within 0.45 Å of the covalent radii's sum that no third atom bridges at over 80°. Formation energies have the Fermi level at the method's own valence edge, and exchange atoms with fcc Ag. They leave out what the glass itself gained, where undoing the defect shows a gain. If the Ag held all the change, its formal valence would be the charge. An atom's spin or share is that in its Voronoi cell.", "charges_tried": ["+3", "+2", "+1", "0", "−1"], "site": "5 of 6", "place_angstrom": [7.48, 1.76, 6.21], "the_host_cells_atoms_by_number_of_bonds_in_r2scan": {"O": {"1": 1, "2": 65, "3": 2}, "Te": {"3": 4, "4": 25, "5": 5}}, "structure_before_relaxing_made_from_the_r2scan_host": {"lattice_angstrom": [[12.574, 0.032, -0.291], [0.032, 11.665, -0.038], [-0.258, -0.028, 11.181]], "positions_angstrom": {"O1": [0.52, 10.68, 10.92], "O2": [9.91, 9.44, 11.04], "O3": [12.0, 6.35, 7.0], "O4": [8.89, 9.52, 8.34], "O5": [4.93, 3.18, 3.25], "O6": [6.46, -0.12, 7.55], "O7": [4.6, 9.56, 8.52], "O8": [0.68, 1.21, 1.85], "O9": [9.01, 0.64, 2.84], "O10": [11.09, 11.69, 1.12], "O11": [9.61, 11.72, 9.86], "O12": [6.36, 7.55, 6.19], "O13": [-0.22, 10.76, 5.29], "O14": [4.66, 12.08, 9.46], "O15": [1.42, 6.63, 9.07], "O16": [10.98, 7.54, 3.97], "O17": [11.36, 1.47, 5.53], "O18": [5.61, 6.87, 1.09], "O19": [7.03, 4.69, 2.58], "O20": [1.68, 0.6, 4.21], "O21": [7.21, 0.38, 4.92], "O22": [8.12, 9.42, 5.86], "O23": [4.59, 0.65, 3.87], "O24": [3.28, 0.11, 6.55], "O25": [2.53, 8.53, 4.22], "O26": [6.28, 4.88, 5.24], "O27": [0.02, 3.37, 7.54], "O28": [4.79, 9.3, 2.68], "O29": [5.61, 9.98, 0.07], "O30": [5.69, 5.47, 7.79], "O31": [7.09, 2.93, 7.93], "O32": [1.32, 0.84, 9.11], "O33": [3.72, 7.37, 7.41], "O34": [8.34, 7.42, 3.87], "O35": [7.58, 5.13, 9.59], "O36": [7.89, 8.66, 1.48], "O37": [6.65, 11.11, 2.4], "O38": [5.49, 1.29, 0.87], "O39": [0.52, 7.61, 2.52], "O40": [2.51, 8.98, 1.06], "O41": [3.1, 2.18, 10.62], "O42": [5.11, 4.01, 11.7], "O43": [0.84, 6.34, 4.96], "O44": [9.68, 4.63, 2.77], "O45": [0.65, 10.22, 2.67], "O46": [10.0, 9.7, 2.61], "O47": [5.34, 10.16, 5.55], "O48": [10.81, 9.16, 6.41], "O49": [1.93, 9.74, 8.71], "O50": [10.05, 4.81, 7.82], "O51": [2.04, 5.76, 11.63], "O52": [7.14, 1.06, 10.08], "O53": [2.51, 4.11, 2.59], "O54": [10.71, 2.78, 1.19], "O55": [10.77, 4.08, 5.16], "O56": [1.33, 8.16, 6.81], "O57": [4.98, 7.26, 4.18], "O58": [8.3, 6.22, 0.66], "O59": [10.3, 7.45, 8.75], "O60": [10.53, 5.27, -0.52], "O61": [3.19, 4.52, 9.29], "O62": [9.31, 2.81, 9.74], "O63": [8.18, 2.91, 4.42], "O64": [10.93, 11.56, 7.61], "O65": [2.87, 2.57, 7.71], "O66": [3.0, 2.61, 5.1], "O67": [12.52, 3.76, 3.04], "O68": [0.62, 3.38, 0.46], "Te69": [6.67, 8.85, 4.73], "Te70": [9.38, 10.82, 1.13], "Te71": [9.65, 7.74, 2.56], "Te72": [0.66, 9.06, 1.11], "Te73": [5.09, 2.16, 10.44], "Te74": [8.06, 4.77, 4.2], "Te75": [10.74, 3.15, 3.32], "Te76": [2.0, 1.42, 6.29], "Te77": [3.09, 9.16, 7.18], "Te78": [2.12, -0.57, 10.08], "Te79": [0.92, 4.69, 1.84], "Te80": [2.96, 6.22, 10.08], "Te81": [5.95, 10.69, 9.18], "Te82": [5.45, 0.39, 5.89], "Te83": [9.3, 8.22, 6.93], "Te84": [7.28, 1.23, 3.2], "Te85": [7.06, 7.59, 0.18], "Te86": [10.67, 11.23, 5.78], "Te87": [1.27, 6.26, 6.94], "Te88": [11.96, 1.75, 0.25], "Te89": [10.88, 2.98, 6.72], "Te90": [5.0, 6.13, 6.02], "Te91": [8.67, 4.44, 11.09], "Te92": [3.6, 7.85, 2.86], "Te93": [8.45, 1.45, 8.8], "Te94": [0.02, 11.86, 3.44], "Te95": [11.26, 5.83, 8.82], "Te96": [3.37, 2.03, 3.28], "Te97": [0.31, 8.09, 4.4], "Te98": [7.46, 4.74, 7.73], "Te99": [5.14, 4.82, 2.17], "Te100": [10.5, 10.14, 9.27], "Te101": [1.91, 2.93, 9.31], "Te102": [4.96, 10.93, 1.55], "Ag103": [7.48, 1.76, 6.21]}}, "gap_in_hse06_ev": 3.88, "gap_in_r2scan_ev": 3.06, "levels": [{"charges": "+3/+2", "above_valence_edge_in_hse06_ev": 1.58, "below_conduction_edge_in_hse06_ev": 2.3, "above_valence_edge_in_r2scan_ev": 1.07, "notes_on_hse06": ["Here a carrier lies mainly on the film's atoms beyond the defect's first neighbours at charge +3 and +2, in a trap that the film has anyway or that the defect made."]}, {"charges": "+2/+1", "above_valence_edge_in_hse06_ev": 0.71, "below_conduction_edge_in_hse06_ev": 3.17, "above_valence_edge_in_r2scan_ev": 0.26, "notes_on_hse06": ["Here a carrier lies mainly on the film's atoms beyond the defect's first neighbours at charge +2, in a trap that the film has anyway or that the defect made."]}, {"charges": "+1/0", "above_valence_edge_in_hse06_ev": 3.39, "below_conduction_edge_in_hse06_ev": 0.48, "above_valence_edge_in_r2scan_ev": 2.79}, {"charges": "0/−1", "above_valence_edge_in_hse06_ev": 1.7, "below_conduction_edge_in_hse06_ev": 2.17, "above_valence_edge_in_r2scan_ev": 1.32}, {"charges": "+3/+1", "above_valence_edge_in_hse06_ev": 1.15, "below_conduction_edge_in_hse06_ev": 2.73, "above_valence_edge_in_r2scan_ev": 0.67, "notes_on_hse06": ["Here a carrier lies mainly on the film's atoms beyond the defect's first neighbours at charge +3, in a trap that the film has anyway or that the defect made."]}, {"charges": "+1/−1", "above_valence_edge_in_hse06_ev": 2.55, "below_conduction_edge_in_hse06_ev": 1.33, "above_valence_edge_in_r2scan_ev": 2.05}], "vertical_levels": [{"from_charge": "0", "to_charge": "+1", "above_valence_edge_in_hse06_ev": 1.09, "below_conduction_edge_in_hse06_ev": 2.79}, {"from_charge": "0", "to_charge": "−1", "above_valence_edge_in_hse06_ev": 3.11, "below_conduction_edge_in_hse06_ev": 0.77}, {"from_charge": "−1", "to_charge": "0", "above_valence_edge_in_hse06_ev": 0.66, "below_conduction_edge_in_hse06_ev": 3.22}], "u_by_charge_in_hse06_ev": {"0": -1.69}, "states_in_hse06": [{"charge": "+3", "unpaired_electrons": 0, "carriers": "some trapped elsewhere in the film", "lowest_of_the_charges_tried_at_fermi_levels": "below 1.15 eV", "formation_energy_in_r2scan_ev": -2.14, "correction_included_in_hse06_ev": 1.08, "bonds_of_the_added_Ag": "O at 2.29, O at 2.37, O at 2.52, Te at 3.21 Å", "trapped_pairs": [{"what": "two holes, on a Te that five or six short bonds show to be hexavalent", "mainly_on": [{"atom": "Te82", "from_the_added_atom_angstrom": 3.5, "bonds": "O at 1.83, O at 1.86, O at 1.87, O at 1.89, O at 1.93 Å"}]}], "other_minima": [{"uncorrected_energy_over_this_in_hse06_ev": 1.13, "unpaired_electrons": 2}], "unpaired_electrons_tried_in_either_method": [0, 2], "starts": {"HSE06": 3, "r²SCAN": 17}, "largest_force_ev_per_angstrom": 0.031, "relaxed_positions_of_atoms_that_moved_over_0.15_angstrom": {"O1": [0.5, 10.77, 11.06], "O3": [12.11, 5.64, 7.07], "O5": [4.85, 3.14, 3.09], "O6": [5.84, 0.43, 7.25], "O7": [4.19, 9.92, 8.59], "O8": [0.53, 1.28, 1.95], "O12": [6.57, 7.43, 6.03], "O14": [4.58, 12.23, 9.6], "O15": [1.41, 6.28, 9.1], "O20": [1.46, 0.87, 4.24], "O21": [6.98, 0.39, 4.94], "O24": [3.43, 0.09, 6.21], "O26": [6.06, 4.8, 5.01], "O27": [0.78, 3.24, 6.45], "O28": [4.78, 9.37, 2.45], "O29": [5.89, 10.17, -0.15], "O30": [5.83, 5.39, 7.64], "O31": [7.56, 3.19, 7.66], "O32": [1.42, 0.86, 9.26], "O33": [3.59, 7.44, 7.71], "O38": [5.72, 1.36, 0.85], "O41": [3.17, 2.32, 10.75], "O44": [9.54, 4.56, 2.78], "O47": [5.32, 9.82, 5.53], "O49": [1.63, 9.67, 8.82], "O50": [9.9, 4.84, 8.07], "O51": [2.31, 5.39, 11.58], "O52": [7.07, 1.08, 9.68], "O53": [2.4, 3.96, 2.64], "O56": [1.12, 7.95, 6.96], "O57": [5.13, 7.34, 4.04], "O59": [10.49, 7.5, 8.68], "O61": [3.37, 4.41, 9.15], "O65": [3.05, 2.34, 7.72], "O67": [12.38, 4.01, 2.85], "Te69": [6.79, 8.66, 4.5], "Te72": [0.58, 9.14, 1.22], "Te73": [5.15, 2.3, 10.5], "Te77": [2.8, 9.07, 7.33], "Te79": [0.95, 4.67, 1.66], "Te80": [3.03, 6.07, 10.0], "Te81": [5.75, 10.88, 9.04], "Te82": [5.2, -0.02, 5.57], "Te87": [1.33, 6.07, 6.93], "Te89": [11.5, 3.17, 6.5], "Te93": [8.62, 1.49, 8.73], "Te94": [-0.12, 11.85, 3.49], "Te95": [11.23, 5.83, 8.98], "Te96": [3.22, 2.2, 3.21], "Te98": [7.85, 5.02, 7.77], "Te101": [2.08, 2.84, 9.29], "Te102": [5.09, 11.01, 1.35], "Ag103": [5.22, 2.96, 7.36]}}, {"charge": "+2", "unpaired_electrons": 1, "carriers": "some trapped elsewhere in the film", "formation_energy_in_r2scan_ev": -1.07, "correction_included_in_hse06_ev": 0.65, "bonds_of_the_added_Ag": "O at 2.26, O at 2.33, O at 2.55, Te at 3.18, Te at 3.25 Å", "atoms_with_most_spin": [{"atom": "Te82", "spin": 0.27, "from_the_added_atom_angstrom": 3.2, "bonds": "O at 1.87, O at 1.94, O at 1.97, O at 2.00, O at 2.06, Ag at 3.18 Å"}, {"atom": "O6", "spin": 0.15, "from_the_added_atom_angstrom": 3.0, "bonds": "Te at 1.94, Te at 2.02 Å"}, {"atom": "O23", "spin": 0.15, "from_the_added_atom_angstrom": 4.2, "bonds": "Te at 2.00, Te at 2.03 Å"}, {"atom": "O24", "spin": 0.11, "from_the_added_atom_angstrom": 3.5, "bonds": "Te at 1.88, Te at 2.06 Å"}], "unpaired_electrons_tried_in_either_method": [1], "starts": {"HSE06": 2, "r²SCAN": 17}, "largest_force_ev_per_angstrom": 0.029, "relaxed_positions_of_atoms_that_moved_over_0.15_angstrom": {"O6": [6.15, 0.1, 7.44], "O7": [4.45, 9.7, 8.59], "O15": [1.41, 6.46, 9.09], "O24": [3.37, 0.1, 6.38], "O26": [6.16, 4.88, 5.06], "O27": [0.3, 3.32, 7.25], "O29": [5.77, 10.09, -0.01], "O30": [5.81, 5.39, 7.67], "O31": [7.43, 3.15, 7.68], "O33": [3.72, 7.38, 7.58], "O47": [5.31, 10.04, 5.47], "O50": [9.96, 4.86, 7.95], "O51": [2.2, 5.52, 11.59], "O52": [7.12, 1.14, 9.92], "O61": [3.26, 4.44, 9.16], "O65": [2.97, 2.43, 7.68], "O67": [12.48, 3.88, 2.97], "Te82": [5.3, 0.23, 5.7], "Te89": [11.11, 2.93, 6.64], "Te98": [7.76, 4.98, 7.73], "Ag103": [5.14, 2.95, 7.33]}}, {"charge": "+1", "unpaired_electrons": 0, "carriers": "on or beside the defect", "lowest_of_the_charges_tried_at_fermi_levels": "above 1.15 eV and below 2.55 eV", "formation_energy_in_r2scan_ev": -0.81, "correction_included_in_hse06_ev": 0.27, "bonds_of_the_added_Ag": "O at 2.24, O at 2.35, O at 2.52, Te at 3.14, Te at 3.27 Å", "unpaired_electrons_tried_in_either_method": [0, 2], "starts": {"HSE06": 2, "r²SCAN": 18}, "largest_force_ev_per_angstrom": 0.042, "relaxed_positions_of_atoms_that_moved_over_0.15_angstrom": {"O31": [7.31, 3.13, 7.74], "O51": [2.15, 5.63, 11.59], "Te76": [1.94, 1.31, 6.17], "Te98": [7.66, 4.96, 7.72], "Ag103": [4.98, 3.06, 7.35]}}, {"charge": "0", "unpaired_electrons": 1, "carriers": "on or beside the defect", "formation_energy_in_r2scan_ev": 1.98, "bonds_of_the_added_Ag": "O at 2.40, O at 2.43, O at 2.55, Te at 2.83, Te at 3.06 Å", "atoms_with_most_spin": [{"atom": "Te98", "spin": 0.36, "from_the_added_atom_angstrom": 2.8, "bonds": "O at 1.92, O at 1.97, O at 2.00, Ag at 2.83 Å"}, {"atom": "Ag103", "spin": 0.17}, {"atom": "O30", "spin": 0.15, "from_the_added_atom_angstrom": 3.1, "bonds": "Te at 1.97, Te at 2.00 Å"}], "other_minima": [{"uncorrected_energy_over_this_in_hse06_ev": -0.5, "unpaired_electrons": 1, "carriers": "some trapped elsewhere in the film"}], "unpaired_electrons_tried_in_either_method": [1], "starts": {"HSE06": 2, "r²SCAN": 16}, "largest_force_ev_per_angstrom": 0.02, "relaxed_positions_of_atoms_that_moved_over_0.15_angstrom": {"O7": [4.26, 9.81, 8.6], "O11": [9.8, 11.59, 9.94], "O12": [6.41, 7.75, 6.14], "O26": [6.2, 5.06, 5.19], "O29": [5.58, 10.12, 0.04], "O30": [5.89, 5.95, 7.84], "O31": [7.09, 2.49, 8.11], "O33": [3.76, 7.55, 7.4], "O35": [7.41, 4.8, 9.55], "O49": [1.71, 9.89, 8.57], "O51": [2.11, 5.64, 11.55], "O52": [7.19, 0.68, 10.11], "O57": [4.96, 7.42, 4.22], "O58": [8.32, 6.11, 0.49], "O60": [10.46, 5.11, -0.69], "O61": [3.29, 4.56, 9.18], "O62": [9.26, 2.61, 9.78], "O63": [8.05, 2.94, 4.53], "O64": [11.08, 11.44, 7.67], "Te70": [9.48, 10.71, 1.04], "Te77": [2.99, 9.28, 7.15], "Te90": [5.03, 6.39, 6.12], "Te91": [8.63, 4.27, 10.97], "Te93": [8.44, 1.23, 8.82], "Te98": [7.17, 4.41, 7.68], "Ag103": [4.84, 3.32, 6.48]}}, {"charge": "−1", "unpaired_electrons": 0, "carriers": "on or beside the defect", "lowest_of_the_charges_tried_at_fermi_levels": "above 2.55 eV", "formation_energy_in_r2scan_ev": 3.3, "correction_included_in_hse06_ev": -0.2, "bonds_of_the_added_Ag": "O at 2.16, Te at 2.59, Te at 3.14 Å", "other_minima": [{"uncorrected_energy_over_this_in_hse06_ev": 0.28, "unpaired_electrons": 0}], "unpaired_electrons_tried_in_either_method": [0], "starts": {"HSE06": 2, "r²SCAN": 23}, "largest_force_ev_per_angstrom": 0.038, "relaxed_positions_of_atoms_that_moved_over_0.15_angstrom": {"O2": [10.03, 9.23, 11.0], "O5": [4.93, 3.33, 3.37], "O6": [6.29, -0.37, 7.52], "O7": [4.17, 9.85, 8.77], "O10": [11.17, 11.57, 1.16], "O11": [9.89, 11.48, 9.95], "O12": [6.4, 7.98, 6.15], "O14": [4.71, 12.22, 9.51], "O16": [11.02, 7.38, 3.84], "O21": [7.18, 0.51, 5.0], "O22": [8.2, 9.58, 5.64], "O23": [4.59, 0.81, 3.95], "O26": [6.33, 5.27, 5.09], "O27": [-0.11, 3.3, 7.75], "O29": [5.57, 10.22, 0.1], "O30": [6.35, 6.16, 7.77], "O31": [7.14, 2.22, 7.98], "O32": [1.32, 0.92, 9.24], "O33": [3.69, 7.51, 7.65], "O34": [8.36, 7.37, 3.73], "O35": [7.26, 4.49, 9.52], "O36": [7.96, 8.53, 1.25], "O46": [10.05, 9.54, 2.49], "O47": [5.29, 10.29, 5.32], "O49": [1.67, 9.88, 8.59], "O50": [10.06, 4.76, 7.63], "O51": [1.89, 5.71, 11.57], "O52": [7.24, 0.57, 10.09], "O57": [4.98, 7.52, 4.23], "O58": [8.28, 6.03, 0.34], "O59": [10.17, 7.36, 8.6], "O60": [10.4, 5.01, -0.81], "O62": [9.27, 2.5, 9.72], "O64": [11.14, 11.36, 7.66], "O65": [2.68, 2.57, 7.7], "Te69": [6.63, 9.07, 4.57], "Te70": [9.53, 10.63, 0.94], "Te71": [9.69, 7.61, 2.46], "Te76": [1.86, 1.36, 6.17], "Te83": [9.15, 8.3, 6.79], "Te85": [7.09, 7.44, 0.04], "Te90": [5.27, 6.43, 6.22], "Te91": [8.58, 4.15, 10.86], "Te93": [8.46, 1.1, 8.76], "Te95": [11.18, 5.8, 8.69], "Te96": [3.42, 2.19, 3.32], "Te98": [7.03, 4.19, 7.6], "Te99": [5.25, 4.96, 2.24], "Te100": [10.64, 9.94, 9.16], "Te102": [4.93, 11.09, 1.63], "Ag103": [4.55, 3.53, 7.23]}}]}